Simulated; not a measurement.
{"formula": "Mg2V2O7", "space_group": "P-1", "property": "quasiparticle band gap", "method": {"name": "G₀W₀ from r²SCAN with the DFT code's correction for the incomplete basis, without phonons or spin–orbit coupling", "program": "The DFT code, with the basis correction from", "known_error": "In our tests on 28 compounds of Ti, V or Cr, G₀W₀ from r²SCAN with the basis correction and the self-energy's diagonal alone missed 9 measured band gaps by 0.3 eV on average (by 6% in the median) and by 0.9 at worst, and was too wide in 7 and too narrow in 2. It lay from 0.27 eV below to 2.61 eV above the 19 measured optical gaps, which excitons can lower, and differed from them by 32% in the median. Spin–orbit coupling was included in 24 of those tests."}, "notes": ["Excitons absorb light below this gap: by some tens of meV in a covalent semiconductor, by up to several tenths of an eV in an oxide, and by 1 to 4 eV where molecular ions or separate groups, such as NO₂⁻ or VO₄³⁻, hold them.", "Coordinates of k are in the reciprocal axes of the conventional cell.", "The remaining notes are on the crystal's structure and ground state.", "A real form can lie above another if it is made at high pressure or temperature. DFT can also misrank two forms, as r²SCAN puts rutile above anatase, and hcp Co above bcc."], "caution": "Some of these results are doubtful; see the notes after them.", "structure": {"cell": {"a": 4.93, "b": 5.406, "c": 10.592, "alpha": 101.01, "beta": 102.39, "gamma": 98.56}, "sites": [["Mg", "2i", 0.012, 0.2896, 0.084], ["Mg", "2i", 0.074, 0.2869, 0.5832], ["V", "2i", 0.3575, 0.2906, 0.8634], ["V", "2i", 0.4621, 0.1523, 0.3598], ["O", "2i", 0.1323, 0.4598, 0.7862], ["O", "2i", 0.1925, 0.0783, 0.9329], ["O", "2i", 0.2094, 0.0543, 0.4378], ["O", "2i", 0.2642, 0.6148, 0.5402], ["O", "2i", 0.2929, 0.5812, 0.0448], ["O", "2i", 0.3172, 0.2636, 0.2344], ["O", "2i", 0.3982, 0.1195, 0.7095]], "relaxed_in": "r²SCAN", "starting_structure": "a measured one from the Crystallography Open Database"}, "values": {"band_gap_eV": 4.76, "gap_type": "indirect, but nearly direct", "valence_top_at": "Γ", "conduction_bottom_at": "zone-boundary point k = (0, 0, 0.5)", "least_direct_gap_eV": 4.78, "least_direct_gap_at": "Γ", "numerical_error_eV": 0.25, "quasiparticle_weight_at_valence_top": 0.74, "quasiparticle_weight_at_conduction_bottom": 0.73, "gap_between_the_same_states_in_r²SCAN_eV": 3.12, "gap_between_the_same_states_with_bare_exchange_eV": 15.4}, "ground_state": {"method": "r²SCAN", "program": "dft", "energy_above_hull_meV_per_atom": 9, "band_gap_eV": 3.12, "magnetic_order": "none"}, "notes_on_the_results": {"notes": ["Other k-points, in another valley or along a flat band, lie so near an edge in energy that whether the gap is direct is too close to tell.", "On 24 k-points, with the screening and the empty bands cut off at 100 eV, G₀W₀'s gap is an unconverged 5.09 eV between the final edge states. Extrapolating the mesh, from 12 and 24 points, changes that by −0.01 eV. The DFT code's own correction for the incomplete basis, taken from two further runs on that finer mesh, one without it and one with it and with the program's own choice of bands and screening cutoff, changes it by −0.32 eV. An edge lies between the mesh's points, where the correction is interpolated. The numerical error is about ±0.25 eV, mostly from the basis. The basis's share of that error isn't measured for this crystal, but is taken as 40% of the correction, and at least 0.25 eV.", "The compact d levels of V converge very slowly with the basis in GW, so where they form a band edge, the gap rests on the DFT code's correction for that basis, and may be off by a few tenths of an eV. Its accuracy isn't established for V, where the error may be larger.", "As is usual, this G₀W₀ takes only the self-energy's diagonal, and linearises the quasiparticle equation. The weights Z are from the runs without the basis correction.", "The DFT code gives the quasiparticle levels and their correction for the basis, and our own scripts extrapolate them in k-points and interpolate them onto a denser mesh of k-points.", "The remaining notes are on the crystal's structure and ground state.", "The crystal lies 9 meV per atom above another structure of this formula, a measured one (COD 9009746) in space group P2_1/c."]}, "run_times": {"this_property": ["G₀W₀@r²SCAN quasiparticle energies with their ground state, 2 runs (22 atoms, 690 bands, 100 eV screening cutoff): 3.0 min (12 k-points) and 10 min (24 k-points) on 16 vCPUs (AMD EPYC).", "r²SCAN single point with band energies (22 atoms, 40 k-points, bands at 15 k-points): 8 s on 16 vCPUs (AMD EPYC).", "G₀W₀@r²SCAN quasiparticle energies without the basis correction, with their ground state (22 atoms, 24 k-points, 690 bands, 100 eV screening cutoff): 6.9 min on 4 vCPUs (Intel Xeon).", "G₀W₀@r²SCAN quasiparticle energies with the basis correction, with their ground state (22 atoms, 24 k-points, 478 bands, 100 eV screening cutoff): 9.2 min on 4 vCPUs (Intel Xeon).", "Together these used 4.6 vCPU-hours."]}}